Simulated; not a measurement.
{"formula": "Tl4Sb2S5", "space_group": "Cm", "property": "band gap", "method": {"name": "HSE06, without phonons or spin–orbit coupling, but for the values that name the coupling", "program": "dft", "known_error": "In our tests on 150 semiconductors to which it gave 1 to 4 eV, HSE06 missed the measured gap by 0.3 eV on average, and was up to about 1 eV too narrow in ionic ones."}, "notes": ["HSE06's band edges were sought on its k-mesh, at points where the ground state's bands lie at or near their edges, and where its own levels pointed to a narrower gap. So a place that symmetry doesn't fix is usually taken from those bands, and is only rough.", "The change that spin–orbit coupling makes to the gap is from HSE06 made self-consistent with it.", "In our tests on 16 gaps under 4 eV, HSE06 with the coupling was 0.2 eV narrower than measured on average, and it can be 1 eV narrower in an ionic crystal.", "Coordinates of k are in the reciprocal axes of the conventional cell."], "values": {"band_gap_eV": 1.38, "gap_type": "indirect", "valence_top_at": "near k = (0.82, 0, −0.29)", "conduction_bottom_at": "Γ", "least_direct_gap_eV": 1.78, "least_direct_gap_at": "near k = (0.67, 0, 0.03)", "band_gap_with_spin_orbit_eV": 1.29, "least_direct_gap_with_spin_orbit_eV": 1.58}, "structure": {"cell": {"a": 9.893, "b": 7.46, "c": 8.921, "beta": 109.28}, "sites": [["Tl", "2a", 0, 0, 0], ["Tl", "2a", 0.0071, 0, 0.5658], ["Tl", "2a", 0.2616, 0, 0.387], ["Tl", "2a", 0.5873, 0, 0.6754], ["Sb", "2a", 0.3466, 0, 0.9195], ["Sb", "2a", 0.6254, 0, 0.3034], ["S", "2a", 0.6152, 0, 0.0216], ["S", "4b", 0.3256, 0.2436, 0.732], ["S", "4b", 0.4602, 0.2464, 0.2764]], "relaxed_in": "r²SCAN+rVV10", "starting_structure": "a calculated one from the Alexandria database"}, "ground_state": {"method": "r²SCAN+rVV10", "program": "dft", "energy_above_hull_meV_per_atom": 43, "band_gap_eV": 1.05, "band_gap_with_spin_orbit_eV": 0.97, "magnetic_order": "none"}, "run_times": {"this_property": ["HSE06 single point with band energies, 2 runs (11 atoms): 22 s (48 k-points, bands at 5 k-points) and 28 s (16 k-points, bands at 2 k-points) on 16 vCPUs (AMD EPYC).", "HSE06+SOC single point with band energies (11 atoms, 16 k-points, bands at 2 k-points): 3.1 min on 16 vCPUs (Intel Xeon Platinum 8488C).", "Together these used 63 vCPU-minutes."]}}